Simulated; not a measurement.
{"formula": "Zn2MoO4(SeO3)", "space_group": "P2_1", "property": "band gap", "method": {"name": "HSE06, without phonons or spin–orbit coupling, but for the values that name the coupling", "program": "dft", "known_error": "In our tests on 35 oxides of early transition metals to which it gave over 4 eV, HSE06's gap was always wider than the measured one, mostly an edge of absorption, by 1.0 eV on average."}, "values": {"band_gap_eV": 5.3, "gap_type": "direct", "valence_top_at": "Γ", "conduction_bottom_at": "Γ", "least_direct_gap_eV": 5.3, "band_gap_with_spin_orbit_eV": 5.29}, "structure": {"cell": {"a": 5.147, "b": 8.314, "c": 7.232, "beta": 98.66}, "sites": [["Zn", "2a", 0.0342, 0, 0.2727], ["Zn", "2a", 0.4398, 0.1767, 0.985], ["Mo", "2a", 0.4274, 0.6648, 0.4836], ["Se", "2a", 0.0389, 0.8784, 0.8854], ["O", "2a", 0.1666, 0.3426, 0.9513], ["O", "2a", 0.2042, 0.6992, 0.8797], ["O", "2a", 0.2213, 0.5136, 0.552], ["O", "2a", 0.2518, 0.8459, 0.4498], ["O", "2a", 0.2592, 0.9774, 0.0489], ["O", "2a", 0.2942, 0.1871, 0.3385], ["O", "2a", 0.4784, 0.1088, 0.7328]], "relaxed_in": "r²SCAN", "starting_structure": "a measured one from the Crystallography Open Database"}, "ground_state": {"method": "r²SCAN", "program": "dft", "energy_above_hull_meV_per_atom": 0, "band_gap_eV": 4.16, "magnetic_order": "none"}, "notes_on_the_results": {"notes": ["The gap with spin–orbit coupling is HSE06's, less the 0.01 eV that the coupling takes from the gap in r²SCAN on this structure."]}, "run_times": {"this_property": ["HSE06 single point with band energies (22 atoms, 20 k-points, bands at 2 k-points): 90 s on 16 vCPUs (Intel Xeon).", "r²SCAN+SOC single point with band energies (22 atoms, 36 k-points, with a search for the band edges): 11 min on 16 vCPUs (AMD EPYC).", "Together these used 3.3 vCPU-hours.", "Of these, the runs added for a study of the band edges with spin–orbit coupling used 2.9 vCPU-hours."]}}